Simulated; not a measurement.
{"series": "Ions by the loss of X from SePhX, in the gas", "what_changes": "the ligand X", "about": "These values are gathered from the members' own records, and the series may have further members that aren't given here. A pair of members is compared in the methods that have both. The methods disagree on it if two put it in opposite orders, each by more than any stated margin, and it's otherwise too close to tell if one is within that margin. Signs are counted likewise. A percentage is null where the mean size is within the margin. Agreement between methods doesn't show that they're right.", "quantities": [{"quantity": "the threshold at 0 K of dissociative attachment, with the electron on what is lost, in eV", "methods_and_checks": ["A threshold is the least energy that an electron has to bring for the parts at rest, with no barrier or resonance calculated, and a negative one means that the step gives out energy. Single points in PySCF, in a triple-zeta basis with diffuse functions (quadruple zeta for CCSD(T)), on ωB97X-D3(BJ) structures, with a shared spin–orbit shift and, unless the value is vertical, zero-point energy. A member may never have been made. Each ion has the lowest form that any start reached. Other isomers weren't searched for, and may lie lower. Thresholds of attachment aren't checked against measurements."], "members": [{"member": "e⁻ + SeHPh → SePh + H⁻ (X = H)", "ωB97M-V": 2.24, "PBE0-D3(BJ)": 2.36, "r²SCAN-D4": 2.31, "B2GP-PLYP-D3(BJ)": 2.49, "CCSD(T)": 2.35}, {"member": "e⁻ + SeMePh → SePh + CH3⁻ (X = Me)", "ωB97M-V": 2.42, "PBE0-D3(BJ)": 2.54, "r²SCAN-D4": 2.44, "B2GP-PLYP-D3(BJ)": 2.53, "CCSD(T)": 2.47}, {"member": "e⁻ + SePh2 → SePh + Ph⁻ (X = Ph)", "ωB97M-V": 1.92, "PBE0-D3(BJ)": 2.09, "r²SCAN-D4": 1.99, "B2GP-PLYP-D3(BJ)": 2.11}, {"member": "e⁻ + SePhCl → SePh + Cl⁻ (X = Cl)", "ωB97M-V": -1.1, "PBE0-D3(BJ)": -1.02, "r²SCAN-D4": -1.1, "B2GP-PLYP-D3(BJ)": -1.03, "CCSD(T)": -1.05}], "agreement": {"margin": 0.05, "all methods": {"on_each_member's_sign": {"agree": 4, "disagree": 0}, "on_each_pair's_order": {"agree": 5, "disagree": 0, "too_close_to_tell": 1}}, "PBE0-D3(BJ) against ωB97M-V": {"on_each_member's_sign": {"agree": 4, "disagree": 0}, "on_each_pair's_order": {"agree": 6, "disagree": 0}, "mean_difference": 0.122, "mean_absolute_difference_as_percent_of_the_mean_size": 6.4, "mean_absolute_difference_in_changes_between_members_as_percent_of_their_mean_size": 2.5}, "r²SCAN-D4 against ωB97M-V": {"on_each_member's_sign": {"agree": 4, "disagree": 0}, "on_each_pair's_order": {"agree": 6, "disagree": 0}, "mean_difference": 0.04, "mean_absolute_difference_as_percent_of_the_mean_size": 2.1, "mean_absolute_difference_in_changes_between_members_as_percent_of_their_mean_size": 2.4}, "B2GP-PLYP-D3(BJ) against ωB97M-V": {"on_each_member's_sign": {"agree": 4, "disagree": 0}, "on_each_pair's_order": {"agree": 5, "disagree": 0, "too_close_to_tell": 1}, "mean_difference": 0.155, "mean_absolute_difference_as_percent_of_the_mean_size": 8.1, "mean_absolute_difference_in_changes_between_members_as_percent_of_their_mean_size": 5.7}, "CCSD(T) against ωB97M-V": {"on_each_member's_sign": {"agree": 3, "disagree": 0}, "on_each_pair's_order": {"agree": 3, "disagree": 0}, "mean_difference": 0.07, "mean_absolute_difference_as_percent_of_the_mean_size": 3.6, "mean_absolute_difference_in_changes_between_members_as_percent_of_their_mean_size": 1.7}}}, {"quantity": "the threshold at 0 K of dissociative ionisation, in eV", "methods_and_checks": ["A threshold is the least energy that an electron has to bring for the parts at rest, with no barrier or resonance calculated, and a negative one means that the step gives out energy. Single points in PySCF, in a triple-zeta basis with diffuse functions (quadruple zeta for CCSD(T)), on ωB97X-D3(BJ) structures, with a shared spin–orbit shift and, unless the value is vertical, zero-point energy. A member may never have been made. Each ion has the lowest form that any start reached. Other isomers weren't searched for, and may lie lower. The check that follows covers only the members that are marked as within it. On 16 measured thresholds of dissociative ionisation (of halomethanes, three hydrides and three carbonyls), ωB97M-V is off by a mean of 0.25 eV (2.1%), which passes the limit of 3% that was set beforehand, as do its trends."], "members": [{"member": "e⁻ + SeHPh → SePh⁺ + H + 2 e⁻ (X = H)", "ωB97M-V": 11.25, "PBE0-D3(BJ)": 11.1, "r²SCAN-D4": 11.09, "B2GP-PLYP-D3(BJ)": 11.19, "CCSD(T)": 11.38}, {"member": "e⁻ + SeMePh → SePh⁺ + CH3 + 2 e⁻ (X = Me)", "ωB97M-V": 10.72, "PBE0-D3(BJ)": 10.62, "r²SCAN-D4": 10.42, "B2GP-PLYP-D3(BJ)": 10.67, "CCSD(T)": 10.83}, {"member": "e⁻ + SePh2 → SePh⁺ + Ph + 2 e⁻ (X = Ph)", "ωB97M-V": 11.29, "PBE0-D3(BJ)": 11.15, "r²SCAN-D4": 10.95, "B2GP-PLYP-D3(BJ)": 11.36}, {"member": "e⁻ + SePhCl → SePh⁺ + Cl + 2 e⁻ (X = Cl)", "ωB97M-V": 10.73, "PBE0-D3(BJ)": 10.65, "r²SCAN-D4": 10.58, "B2GP-PLYP-D3(BJ)": 10.67, "CCSD(T)": 10.78}], "agreement": {"margin": 0.05, "all methods": {"on_each_member's_sign": {"agree": 4, "disagree": 0}, "on_each_pair's_order": {"agree": 4, "disagree": 1, "too_close_to_tell": 1}}, "PBE0-D3(BJ) against ωB97M-V": {"on_each_member's_sign": {"agree": 4, "disagree": 0}, "on_each_pair's_order": {"agree": 4, "disagree": 0, "too_close_to_tell": 2}, "mean_difference": -0.118, "mean_absolute_difference_as_percent_of_the_mean_size": 1.1, "mean_absolute_difference_in_changes_between_members_as_percent_of_their_mean_size": 11.2}, "r²SCAN-D4 against ωB97M-V": {"on_each_member's_sign": {"agree": 4, "disagree": 0}, "on_each_pair's_order": {"agree": 4, "disagree": 0, "too_close_to_tell": 2}, "mean_difference": -0.238, "mean_absolute_difference_as_percent_of_the_mean_size": 2.2, "mean_absolute_difference_in_changes_between_members_as_percent_of_their_mean_size": 31.8}, "B2GP-PLYP-D3(BJ) against ωB97M-V": {"on_each_member's_sign": {"agree": 4, "disagree": 0}, "on_each_pair's_order": {"agree": 4, "disagree": 0, "too_close_to_tell": 2}, "mean_difference": -0.025, "mean_absolute_difference_as_percent_of_the_mean_size": 0.5, "mean_absolute_difference_in_changes_between_members_as_percent_of_their_mean_size": 17.9}, "CCSD(T) against ωB97M-V": {"on_each_member's_sign": {"agree": 3, "disagree": 0}, "on_each_pair's_order": {"agree": 2, "disagree": 0, "too_close_to_tell": 1}, "mean_difference": 0.0967, "mean_absolute_difference_as_percent_of_the_mean_size": 0.9, "mean_absolute_difference_in_changes_between_members_as_percent_of_their_mean_size": 15.1}}}, {"quantity": "the threshold at 0 K of dissociative attachment, with the electron on what remains, in eV", "methods_and_checks": ["A threshold is the least energy that an electron has to bring for the parts at rest, with no barrier or resonance calculated, and a negative one means that the step gives out energy. Single points in PySCF, in a triple-zeta basis with diffuse functions (quadruple zeta for CCSD(T)), on ωB97X-D3(BJ) structures, with a shared spin–orbit shift and, unless the value is vertical, zero-point energy. A member may never have been made. Each ion has the lowest form that any start reached. Other isomers weren't searched for, and may lie lower. Thresholds of attachment aren't checked against measurements."], "members": [{"member": "e⁻ + SeHPh → SePh⁻ + H (X = H)", "ωB97M-V": 0.83, "PBE0-D3(BJ)": 0.78, "r²SCAN-D4": 0.78, "B2GP-PLYP-D3(BJ)": 0.76, "CCSD(T)": 0.81}, {"member": "e⁻ + SeMePh → SePh⁻ + CH3 (X = Me)", "ωB97M-V": 0.31, "PBE0-D3(BJ)": 0.31, "r²SCAN-D4": 0.11, "B2GP-PLYP-D3(BJ)": 0.24, "CCSD(T)": 0.26}, {"member": "e⁻ + SePh2 → SePh⁻ + Ph (X = Ph)", "ωB97M-V": 0.87, "PBE0-D3(BJ)": 0.84, "r²SCAN-D4": 0.64, "B2GP-PLYP-D3(BJ)": 0.93}, {"member": "e⁻ + SePhCl → SePh⁻ + Cl (X = Cl)", "ωB97M-V": 0.31, "PBE0-D3(BJ)": 0.34, "r²SCAN-D4": 0.26, "B2GP-PLYP-D3(BJ)": 0.23, "CCSD(T)": 0.21}], "agreement": {"margin": 0.05, "all methods": {"on_each_member's_sign": {"agree": 4, "disagree": 0}, "on_each_pair's_order": {"agree": 4, "disagree": 1, "too_close_to_tell": 1}}, "PBE0-D3(BJ) against ωB97M-V": {"on_each_member's_sign": {"agree": 4, "disagree": 0}, "on_each_pair's_order": {"agree": 4, "disagree": 0, "too_close_to_tell": 2}, "mean_difference": -0.0125, "mean_absolute_difference_as_percent_of_the_mean_size": 4.7, "mean_absolute_difference_in_changes_between_members_as_percent_of_their_mean_size": 12.3}, "r²SCAN-D4 against ωB97M-V": {"on_each_member's_sign": {"agree": 4, "disagree": 0}, "on_each_pair's_order": {"agree": 4, "disagree": 0, "too_close_to_tell": 2}, "mean_difference": -0.132, "mean_absolute_difference_as_percent_of_the_mean_size": 22.8, "mean_absolute_difference_in_changes_between_members_as_percent_of_their_mean_size": 31.4}, "B2GP-PLYP-D3(BJ) against ωB97M-V": {"on_each_member's_sign": {"agree": 4, "disagree": 0}, "on_each_pair's_order": {"agree": 4, "disagree": 0, "too_close_to_tell": 2}, "mean_difference": -0.04, "mean_absolute_difference_as_percent_of_the_mean_size": 12.1, "mean_absolute_difference_in_changes_between_members_as_percent_of_their_mean_size": 19.1}, "CCSD(T) against ωB97M-V": {"on_each_member's_sign": {"agree": 3, "disagree": 0}, "on_each_pair's_order": {"agree": 2, "disagree": 0, "too_close_to_tell": 1}, "mean_difference": -0.0567, "mean_absolute_difference_as_percent_of_the_mean_size": 11.7, "mean_absolute_difference_in_changes_between_members_as_percent_of_their_mean_size": 15.4}}}]}